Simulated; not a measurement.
{"formula": "C11H12ClN3O", "space_group": "P-1", "property": "band gap under pressure", "method": {"name": "r²SCAN+rVV10, from cells of slightly less and more volume with the shape and atoms relaxed, at 0 K", "program": "dft", "known_error": "In our tests of r²SCAN on nine mostly stiff crystals without moments, the gap's dE/d ln V was on average 1.0 eV from the measured one and its dE/dP 7 meV per GPa, though a soft crystal's error per GPa can be many times that."}, "notes": ["Its molecules, chains or layers are only weakly bound to one another, so the modulus, and any slope per GPa, is rough.", "The remaining notes are on the crystal's structure and ground state.", "In a crystal of molecules, the gap in r²SCAN+rVV10 was typically 35 to 45% narrower than by G₀W₀ in our tests."], "caution": "Some of these results are doubtful; see the notes after them.", "values": {"gap_slope_with_pressure_meV_per_GPa": 25.4, "gap_slope_with_log_volume_eV": -0.36, "least_direct_gap_slope_with_log_volume_eV": -0.17, "hydrostatic_bulk_modulus_GPa": 14.3}, "structure": {"cell": {"a": 7.353, "b": 9.016, "c": 8.856, "alpha": 72.01, "beta": 68.93, "gamma": 77.25}, "sites": [["C", "2i", 0.0029, 0.0602, 0.2821], ["C", "2i", 0.0275, 0.0967, 0.6855], ["C", "2i", 0.0705, 0.5309, 0.2028], ["C", "2i", 0.0784, 0.8128, 0.1993], ["C", "2i", 0.1297, 0.3209, 0.5819], ["C", "2i", 0.1348, 0.1254, 0.1324], ["C", "2i", 0.216, 0.8749, 0.0447], ["C", "2i", 0.2377, 0.0357, 0.0149], ["C", "2i", 0.3289, 0.7947, 0.9212], ["C", "2i", 0.4549, 0.871, 0.7735], ["C", "2i", 0.4713, 0.028, 0.7481], ["H", "2i", -0.0142, 0.4384, 0.2936], ["H", "2i", 0.0399, 0.5572, 0.0849], ["H", "2i", 0.0779, 0.8715, 0.6272], ["H", "2i", 0.1644, 0.2457, 0.1016], ["H", "2i", 0.2082, 0.42, 0.5034], ["H", "2i", 0.2273, 0.4938, 0.1827], ["H", "2i", 0.3193, 0.672, 0.9401], ["H", "2i", 0.3424, 0.6164, 0.5982], ["H", "2i", 0.3742, 0.6411, 0.4111], ["H", "2i", 0.3841, 0.2206, 0.8446], ["H", "2i", 0.432, 0.9036, 0.3639], ["H", "2i", 0.4552, 0.1881, 0.3229], ["O", "2i", 0.2948, 0.6837, 0.5067], ["N", "2i", 0.0104, 0.6691, 0.269], ["N", "2i", 0.1569, 0.1835, 0.5495], ["N", "2i", 0.3666, 0.1032, 0.866], ["Cl", "2i", 0.4319, 0.4457, 0.8025]], "relaxed_in": "r²SCAN+rVV10", "starting_structure": "a measured one from the Crystallography Open Database"}, "ground_state": {"method": "r²SCAN+rVV10", "program": "dft", "energy_above_hull_meV_per_atom": 171, "band_gap_eV": 2.58, "magnetic_order": "none"}, "notes_on_the_results": {"notes": ["With 2% less and more volume (steps of 0.02 in ln V), and the shape and atoms relaxed, the pressure changes by +0.31 and −0.26 GPa, which is a bulk modulus of 14.3 GPa. Each 1% of volume changes a by 0.50%, b by 0.26% and c by 0.42%, and the angles too.", "The r²SCAN+rVV10 gap changes by +7 meV when squeezed and by −7 meV when stretched, so dE/d ln V is −0.36 eV and dE/dP is 25.4 meV per GPa.", "The least direct gap changes by +3 meV when squeezed and by −3 meV when stretched, so its dE/d ln V is −0.17 eV and its dE/dP is 11.7 meV per GPa.", "A slope of under 1 eV in the volume is within the method's error, so even its sign is unsure.", "The remaining notes are on the crystal's structure and ground state.", "Its volume ends 5% smaller than in the measured structure from which it began. The calculation leaves out thermal and zero-point expansion."]}, "run_times": {"this_property": ["r²SCAN+rVV10 relaxation in a fixed cell, 11 runs (56 atoms, 80 k-points): from 28 s (1 step) to 2.5 min (10 steps) on 16 vCPUs, summing to 16 min.", "r²SCAN+rVV10 single point with band energies, 3 runs (56 atoms, bands at 53 k-points): from 15 s (3×3×3 k-mesh) to 22 s (24 k-points) on 16 vCPUs (Intel Xeon), summing to 55 s.", "Together these used 4.4 vCPU-hours."]}}